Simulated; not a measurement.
{"material": "amorphous Mg₀.₉Hf₀.₁O₁.₁ on Ge", "family": "amorphous insulators on silicon, germanium and other cubic channels", "design": {"channel": "Ge", "host": "Mg", "guest": "Hf", "share": 0.1, "nitrogen": 0}, "what": "one cell of amorphous Mg₀.₉Hf₀.₁O₁.₁", "formula": "Hf6Mg54O66", "method": "Quenched from the melt with the learned potential PET-MAD, which also gave the vibrations, and relaxed with its cell in r²SCAN (our DFT code). The gap with vibrations is from one snapshot, so its difference from the gap at rest is noisy. A gap is at Γ. It passes over one filled level for every 20 anions, and up to as many empty ones that are spread over fewer than ten atoms. The optical permittivity is from r²SCAN in VASP.", "check_against_measurements": {"summary": "This method failed its check, against internal photoemission from one group on 12 channels and photoemission from seven groups on silicon. Between channels, a change in the insulator's conduction edge over the channel's valence edge was 0.68 eV off (root mean square), where 0.5 was allowed and predicting no change gives 0.70. A change of insulator was 0.69 eV off for electrons, against 0.64, and 0.87 for holes, against 0.92. Without silica, both were about twice as far off as predicting no change. Against internal photoemission, the conduction edges of insulators other than silica lay 0.5 eV too low on silicon, on average, and 0.5 eV too high on germanium. Barriers for holes were 0.7 eV too high on average, and Al₂O₃'s and HfO₂'s on silicon 0.9 to 2.3 eV too high. Nine of the alloy channels weren't compared, SiGe among them. The channel's gap, which the barrier for electrons subtracts, is unchecked, as are the density, the permittivity and the bonds.", "properties": {}}, "caveats": ["By our own rule, a cell is partly crystallised if its cations' strongest Bragg peak is over half a perfect crystal's. Glassy ones have 0.15 to 0.4 of it, and some lie between.", "The hybrid's gaps of these glasses can miss those of real films by about 2 eV either way. Silica's is 9.9 eV against a measured 8.9 (Afanas'ev and Stesmans, 2000)."], "quench_ps": 14.7, "partly_crystallised": false, "density_g_cm3": 4.004, "optical_permittivity_zz": 3.099, "gap_ev": {"r2scan": 3.66, "hse06": 4.635, "dielectric_dependent_pbe0": 6.056, "dielectric_dependent_pbe0_with_vibrations": 5.692}, "cations": {"Hf": {"anions_around": 6.167, "median_bond_angstrom": 2.101}, "Mg": {"anions_around": 4.926, "median_bond_angstrom": 2.052}}, "largest_force_left_ev_angstrom": 0.052, "structure_from_learned_potential": {"lattice_angstrom": [[11.27, 0.0, 0.0], [0.0, 11.27, 0.0], [0.0, 0.0, 11.27]], "sites_fractional": [["Mg", 0.9781, 0.5888, 0.0653], ["O", 0.3572, 0.8054, 0.0126], ["Mg", 0.3435, 0.4424, 0.332], ["O", 0.5613, 0.9508, 0.1094], ["Mg", 0.5795, 0.3046, 0.873], ["Mg", 0.6729, 0.3558, 0.6333], ["Mg", 0.8091, 0.7354, 0.8953], ["Mg", 0.3367, 0.9504, 0.6128], ["Mg", 0.1022, 0.5622, 0.3445], ["O", 0.7267, 0.3595, 0.2985], ["O", 0.512, 0.6948, 0.8394], ["O", 0.5212, 0.9776, 0.6001], ["Mg", 0.457, 0.2031, 0.5184], ["Hf", 0.8326, 0.8846, 0.3962], ["O", 0.1427, 0.6781, 0.4984], ["Mg", 0.2481, 0.9711, 0.3689], ["O", 0.2333, 0.8532, 0.2354], ["Mg", 0.4925, 0.8717, 0.4148], ["O", 0.2067, 0.3167, 0.8346], ["Mg", 0.0548, 0.1334, 0.1642], ["O", 0.5627, 0.6601, 0.07], ["O", 0.7252, 0.7845, 0.7537], ["O", 0.0916, 0.4477, 0.6581], ["Mg", 0.8241, 0.1562, 0.8393], ["O", 0.5635, 0.7101, 0.5794], ["O", 0.8707, 0.5803, 0.6668], ["Hf", 0.1982, 0.4982, 0.8255], ["O", 0.4689, 0.7586, 0.2669], ["O", 0.2725, 0.5784, 0.2388], ["O", 0.0109, 0.913, 0.3872], ["O", 0.8547, 0.711, 0.446], ["Mg", 0.9129, 0.3855, 0.2301], ["Mg", 0.5431, 0.5808, 0.3818], ["O", 0.1564, 0.9221, 0.895], ["O", 0.894, 0.3162, 0.8405], ["O", 0.5383, 0.2408, 0.677], ["Hf", 0.6069, 0.558, 0.9147], ["Mg", 0.165, 0.1193, 0.6414], ["O", 0.5971, 0.4528, 0.7664], ["O", 0.8311, 0.8219, 0.2234], ["O", 0.2943, 0.2587, 0.5899], ["O", 0.3228, 0.0488, 0.0504], ["Mg", 0.0194, 0.3817, 0.4998], ["O", 0.0111, 0.1262, 0.7385], ["Mg", 0.5853, 0.0896, 0.7504], ["Mg", 0.789, 0.2133, 0.3734], ["O", 0.9408, 0.4839, 0.3813], ["Mg", 0.0385, 0.0487, 0.8988], ["Mg", 0.0592, 0.8312, 0.2419], ["O", 0.4257, 0.2435, 0.9231], ["Mg", 0.3009, 0.7201, 0.3431], ["O", 0.0493, 0.4242, 0.1276], ["Mg", 0.6786, 0.0389, 0.5291], ["O", 0.0362, 0.499, 0.903], ["Mg", 0.3891, 0.6508, 0.1206], ["Mg", 0.5584, 0.2989, 0.3088], ["Mg", 0.3573, 0.2417, 0.7548], ["Mg", 0.0493, 0.2974, 0.7518], ["O", 0.3382, 0.53, 0.7027], ["O", 0.2942, 0.5543, 0.971], ["O", 0.6824, 0.6371, 0.2928], ["O", 0.614, 0.1622, 0.4156], ["O", 0.6516, 0.9121, 0.3402], ["Mg", 0.6702, 0.4873, 0.1765], ["Mg", 0.7837, 0.4478, 0.4372], ["O", 0.8347, 0.5245, 0.1442], ["O", 0.5954, 0.414, 0.0146], ["Mg", 0.8982, 0.8764, 0.0579], ["Mg", 0.8857, 0.4868, 0.8109], ["O", 0.9351, 0.2074, 0.2701], ["O", 0.294, 0.3154, 0.1301], ["O", 0.5413, 0.9496, 0.8574], ["Mg", 0.2644, 0.4376, 0.5683], ["Mg", 0.3406, 0.1683, 0.2304], ["O", 0.6577, 0.1508, 0.9092], ["Mg", 0.4587, 0.3463, 0.0931], ["Mg", 0.5316, 0.815, 0.9759], ["Mg", 0.2117, 0.4661, 0.1157], ["O", 0.3883, 0.2723, 0.372], ["O", 0.5031, 0.4576, 0.2467], ["O", 0.362, 0.8216, 0.7286], ["O", 0.9848, 0.8188, 0.6767], ["Mg", 0.2951, 0.6905, 0.5987], ["O", 0.0289, 0.6664, 0.2239], ["O", 0.0778, 0.1846, 0.0012], ["Hf", 0.7527, 0.6841, 0.5884], ["Mg", 0.2541, 0.2184, 0.9854], ["O", 0.7496, 0.8738, 0.5573], ["Mg", 0.3946, 0.9071, 0.1705], ["Mg", 0.502, 0.5421, 0.6309], ["O", 0.7733, 0.5732, 0.9034], ["O", 0.1766, 0.1225, 0.3024], ["Mg", 0.6945, 0.9848, 0.9596], ["Mg", 0.0377, 0.6284, 0.6355], ["O", 0.0344, 0.9603, 0.1224], ["O", 0.1701, 0.6711, 0.7666], ["O", 0.3108, 0.0735, 0.7409], ["O", 0.1878, 0.9903, 0.5329], ["O", 0.8195, 0.3101, 0.5416], ["O", 0.5176, 0.1953, 0.1699], ["O", 0.8443, 0.064, 0.4533], ["O", 0.3422, 0.821, 0.4811], ["Mg", 0.0045, 0.3412, 0.9852], ["Hf", 0.6502, 0.7824, 0.193], ["Hf", 0.5463, 0.827, 0.7118], ["O", 0.8652, 0.9913, 0.9053], ["Mg", 0.0842, 0.8484, 0.5334], ["O", 0.7578, 0.0833, 0.688], ["Mg", 0.1943, 0.9146, 0.0636], ["O", 0.0557, 0.2113, 0.5213], ["O", 0.1795, 0.4158, 0.4153], ["O", 0.6568, 0.5137, 0.5307], ["O", 0.3965, 0.5453, 0.4762], ["O", 0.4122, 0.0092, 0.3184], ["Mg", 0.8424, 0.921, 0.7103], ["Mg", 0.8979, 0.1611, 0.5984], ["O", 0.721, 0.822, 0.0178], ["Mg", 0.5712, 0.0576, 0.2676], ["Mg", 0.3307, 0.7055, 0.8627], ["Mg", 0.066, 0.7921, 0.8326], ["Mg", 0.3244, 0.9611, 0.8696], ["Mg", 0.0172, 0.0967, 0.3914], ["Mg", 0.8671, 0.6333, 0.2816], ["Mg", 0.2152, 0.2455, 0.4281], ["Mg", 0.4939, 0.1072, 0.019], ["O", 0.9633, 0.7432, 0.9645]]}, "structure_after_r2scan": {"lattice_angstrom": [[11.292, -0.046, -0.063], [-0.046, 11.261, 0.143], [-0.063, 0.143, 11.22]], "sites_fractional": [["Mg", 0.979, 0.5924, 0.0624], ["O", 0.3574, 0.8017, 0.0221], ["Mg", 0.344, 0.4363, 0.3249], ["O", 0.5603, 0.9462, 0.1122], ["Mg", 0.5822, 0.3045, 0.8711], ["Mg", 0.6738, 0.3629, 0.6327], ["Mg", 0.8053, 0.7357, 0.8994], ["Mg", 0.3389, 0.9573, 0.6154], ["Mg", 0.0975, 0.5277, 0.2953], ["O", 0.7253, 0.3591, 0.295], ["O", 0.5072, 0.6977, 0.8443], ["O", 0.5221, 0.9826, 0.6051], ["Mg", 0.4588, 0.2055, 0.5192], ["Hf", 0.8332, 0.8848, 0.399], ["O", 0.1469, 0.6905, 0.5068], ["Mg", 0.2515, 0.9661, 0.3729], ["O", 0.2336, 0.8473, 0.2432], ["Mg", 0.4937, 0.861, 0.4199], ["O", 0.2105, 0.3179, 0.8305], ["Mg", 0.0566, 0.1301, 0.1645], ["O", 0.5667, 0.6572, 0.0723], ["O", 0.7214, 0.7851, 0.7563], ["O", 0.0906, 0.4508, 0.6552], ["Mg", 0.8253, 0.1566, 0.8397], ["O", 0.5598, 0.7148, 0.5814], ["O", 0.8695, 0.5825, 0.6703], ["Hf", 0.2011, 0.4991, 0.8181], ["O", 0.4736, 0.7472, 0.2752], ["O", 0.2688, 0.5715, 0.232], ["O", 0.0112, 0.9147, 0.389], ["O", 0.8539, 0.7099, 0.4495], ["Mg", 0.9026, 0.3819, 0.228], ["Mg", 0.5388, 0.5845, 0.3675], ["O", 0.1559, 0.9222, 0.8967], ["O", 0.8926, 0.3185, 0.8478], ["O", 0.5414, 0.2444, 0.676], ["Hf", 0.6034, 0.5575, 0.9112], ["Mg", 0.1658, 0.1264, 0.644], ["O", 0.592, 0.4578, 0.7623], ["O", 0.8343, 0.8229, 0.2264], ["O", 0.2968, 0.2649, 0.5871], ["O", 0.3228, 0.0468, 0.0505], ["Mg", 0.0209, 0.3841, 0.4974], ["O", 0.0108, 0.1316, 0.7412], ["Mg", 0.5866, 0.0909, 0.75], ["Mg", 0.7874, 0.2131, 0.3742], ["O", 0.9389, 0.4809, 0.3741], ["Mg", 0.0387, 0.0488, 0.9034], ["Mg", 0.0599, 0.8305, 0.2481], ["O", 0.4283, 0.2439, 0.922], ["Mg", 0.2847, 0.7058, 0.3635], ["O", 0.0553, 0.4285, 0.1408], ["Mg", 0.6792, 0.0382, 0.5302], ["O", 0.0421, 0.4964, 0.9072], ["Mg", 0.3974, 0.6452, 0.133], ["Mg", 0.5582, 0.2974, 0.3041], ["Mg", 0.3606, 0.2459, 0.7525], ["Mg", 0.0466, 0.3014, 0.7603], ["O", 0.3355, 0.5375, 0.6944], ["O", 0.3001, 0.5488, 0.964], ["O", 0.6888, 0.6311, 0.2911], ["O", 0.6143, 0.1609, 0.4149], ["O", 0.6527, 0.9084, 0.3411], ["Mg", 0.6699, 0.4906, 0.1699], ["Mg", 0.7802, 0.4521, 0.4317], ["O", 0.8368, 0.5229, 0.1384], ["O", 0.5964, 0.4125, 0.0119], ["Mg", 0.9012, 0.8754, 0.0589], ["Mg", 0.8865, 0.4902, 0.8175], ["O", 0.9307, 0.2039, 0.2633], ["O", 0.2948, 0.311, 0.1253], ["O", 0.5427, 0.9496, 0.8603], ["Mg", 0.2632, 0.4449, 0.5589], ["Mg", 0.3417, 0.1627, 0.2289], ["O", 0.6594, 0.1508, 0.9092], ["Mg", 0.4586, 0.3424, 0.0858], ["Mg", 0.5305, 0.8137, 0.9804], ["Mg", 0.2191, 0.4623, 0.1007], ["O", 0.3894, 0.2679, 0.3683], ["O", 0.5006, 0.4578, 0.2373], ["O", 0.3587, 0.8287, 0.7374], ["O", 0.982, 0.8259, 0.6765], ["Mg", 0.2849, 0.7054, 0.6197], ["O", 0.0286, 0.6687, 0.2168], ["O", 0.0785, 0.1883, 0.0012], ["Hf", 0.7491, 0.6843, 0.5901], ["Mg", 0.2562, 0.2151, 0.9818], ["O", 0.7485, 0.8734, 0.5578], ["Mg", 0.3954, 0.898, 0.1781], ["Mg", 0.4967, 0.5453, 0.6191], ["O", 0.7693, 0.5734, 0.9025], ["O", 0.1772, 0.1201, 0.3019], ["Mg", 0.6951, 0.9854, 0.9618], ["Mg", 0.0334, 0.6303, 0.6276], ["O", 0.0383, 0.9588, 0.122], ["O", 0.1689, 0.6748, 0.7691], ["O", 0.3127, 0.0785, 0.7427], ["O", 0.1897, 0.9982, 0.5352], ["O", 0.8177, 0.3129, 0.5412], ["O", 0.5184, 0.1925, 0.1682], ["O", 0.8456, 0.0644, 0.4555], ["O", 0.3418, 0.824, 0.4884], ["Mg", 0.0036, 0.3437, 0.9957], ["Hf", 0.655, 0.7823, 0.1952], ["Hf", 0.5446, 0.8283, 0.7155], ["O", 0.8659, 0.9929, 0.9096], ["Mg", 0.0854, 0.8563, 0.5384], ["O", 0.7584, 0.083, 0.6888], ["Mg", 0.1968, 0.91, 0.0669], ["O", 0.0547, 0.2128, 0.5177], ["O", 0.1781, 0.4131, 0.4079], ["O", 0.6568, 0.5177, 0.5286], ["O", 0.3978, 0.5392, 0.4638], ["O", 0.4137, 0.0039, 0.319], ["Mg", 0.8396, 0.9217, 0.7109], ["Mg", 0.8982, 0.1636, 0.598], ["O", 0.7226, 0.8226, 0.0213], ["Mg", 0.5709, 0.0545, 0.27], ["Mg", 0.3285, 0.7081, 0.8739], ["Mg", 0.0641, 0.7944, 0.831], ["Mg", 0.3231, 0.9616, 0.8697], ["Mg", 0.0174, 0.0971, 0.3921], ["Mg", 0.871, 0.6336, 0.2815], ["Mg", 0.2157, 0.2434, 0.4262], ["Mg", 0.4942, 0.1041, 0.0191], ["O", 0.962, 0.7438, 0.9622]]}, "run_times": ["r²SCAN and HSE06 on the channel's crystal in our DFT code (8 atoms): 44 s on 16 vCPUs (Intel Xeon).", "melt, quench and vibrations of the glass with PET-MAD, 6 runs (126 atoms): 3,063 to 3,180 s each on 4 vCPUs (AMD EPYC).", "r²SCAN relaxation of the glass in our DFT code, 6 runs (126 atoms): 109 to 370 s each on 16 vCPUs (AMD EPYC, Intel Xeon).", "levels of the glass in our DFT code, once with HSE06 and twice with dielectric-dependent PBE0, 6 runs (126 atoms): 371 to 721 s each on 16 vCPUs (AMD EPYC).", "melt and quench of the insulator on the channel with PET-MAD, 10 runs (257 atoms): 1,273 to 5,210 s each on 16 vCPUs (AMD EPYC).", "r²SCAN relaxation of the stack in our DFT code, 10 runs (257 atoms): 260 to 1,007 s each on 16 vCPUs (AMD EPYC, Intel Xeon)."]}